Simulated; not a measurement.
{"title": "A matched pair for the selective deposition of Mo: MoCl₅, with no inhibitor, on H-terminated Si(110) and on SiO₂", "precursor": "MoCl₅ [molybdenum pentachloride]", "co-reactant": "H₂ [hydrogen]", "series": ["Selective deposition: MoCl₅ [molybdenum pentachloride], with no inhibitor, on two surfaces. The first is each member in turn, and the second is amorphous SiO₂ with 4.1 OH per nm²", "Selective deposition: each precursor, with no inhibitor, on two surfaces. The first is Si(110), with one H on each top Si atom, and the second is amorphous SiO₂ with 4.1 OH per nm²"], "method": "Plane-wave PAW DFT, on periodic slabs. Learned potentials quenched any glass and proposed the poses and paths, and r²SCAN+rVV10 refined the lowest, so it gives the structures, bond lengths and charges. The other functionals' energies are single points on those structures, with hybrids only where the slab has a gap. A lower pose or path may exist, and only a few sorts of first reaction were searched.", "known_errors": "Such calculations failed our test of whether they predict a measured selectivity. A kinetic rule, which we fixed beforehand, turned their energies into a call of growth on one surface, on the other, or with no selectivity. It was right for 22 of 50 published cases (44%), where always saying “no selectivity” is right for 25. Of the 25 selective cases it got 6 and had 3 backwards, and it called 9 of the other 25 selective. Where all the functionals agreed it was right for 19 of 38. On 24 further cases it got 11, as does that same guess. This tests the slabs, the energies and that rule together, and says nothing of any one energy's accuracy. The simpler comparisons of rates that are given here weren't tested themselves, and neither they nor the methods' agreement should be read as a forecast of whether or where a film grows. Each surface is one small, ideal patch, which is taken to stay as it is. A rate is that of the most reactive site that was found, however scarce, so a face with few such sites can seem as reactive as one with many. Steps, grain boundaries, dirt, later reactions, the precursor's decomposition in the gas and the growth of nuclei are left out, so a ratio of first steps' rates isn't a film's selectivity. This method's transition states missed our check against measurements: r²SCAN+rVV10 put 18 of 19, mostly of small molecules on silicon and metals, lower against the gas than experiments do, and was off by 0.38 eV on average (76% of their mean size, or 3.7 decades in a rate at 250 °C), and rev-vdW-DF2 by 0.30 eV (59%). A second check judged r²SCAN+rVV10's mean errors by pass marks that we fixed beforehand. Its measurements are mostly of small molecules, and its desorptions mostly of weakly bound ones, near 200 K. The 55 free-energy barriers to desorption from metals were 22% off, mostly too high, which passes, but is no better than guessing one value for all (rev-vdW-DF2 was 30% off, mostly too low, and misses). Without Au and Ag r²SCAN+rVV10's error is 32%, which would miss. The 31 on bare oxides and graphite were 18% off, which passes (rev-vdW-DF2 was 29% off, and misses). The 20 prefactors of desorption were 1.5 decades off, mostly too high, which only just passes, but is no better than guessing one value for all. The 16 free-energy barriers to a first reaction on metals were 26% off, mostly too low, which misses (rev-vdW-DF2 was 26% off, mostly too low, and misses). The 14 free-energy barriers to a layer's decomposition on metals were 51% off, mostly too high, which misses, and is no better than guessing one value for all (rev-vdW-DF2 was 50% off, and misses). The worst was four times too high, in a perfect layer that left its fragments no free site, and 3 more layers gave no value. The 10 chances that a precursor reacts at a collision were 4.2 decades off, too high in 8, which misses, and is no better than guessing one value for all (rev-vdW-DF2 was 4.0 decades off, too high in 8, and misses). About half of those references are our estimates from the dose that saturates a face, whereas the calculation is for its best site. The 12 chances that H₂ or CH₄ reacts at a collision with a metal were 1.6 decades off, too high in 12, which passes (rev-vdW-DF2 was 1.0 decades off, too high in 10, and passes). The 43 full layers' densities were 27% off, which misses. On metals the outcome was right for 42 of 43 molecules that react on heating, and 18 of 27 that leave whole, which misses. Another 5 of its slowest cases hadn't ended. No rate was checked for a precursor of Mo, Ru or Hf, on a native oxide, or for any precursor on a layer. The SiO₂ slab isn't in its lowest form. The values here count from the slab as it was prepared, unless they say otherwise.", "definitions": "Energies are electronic ones, in eV, with no zero-point term. A binding energy, a top and a reaction energy count from the surface and the molecule apart, and are negative where they lie lower. A reaction's top is its highest saddle, or what stands in for one, and its products may lie higher still. Its barrier is that top above the whole molecule's bound state, as it's given. No barrier was searched between that state and the gas or a path's start, so the desorption barrier is taken as the binding's size. A reaction's values are those of the site where its path was followed, and its product may lie lower at another. A table of the fastest reaction's rates takes each method's own fastest at each temperature. A star marks what is bound to the surface, and ·H a molecule or ligand that has taken up a hydrogen.", "rates": {"about": "Rates are by transition-state theory, from each named method's energies on r²SCAN+rVV10's structures, with a value for each temperature. The spread is the range of the methods' logarithms. rev-vdW-DF2 and optB88-vdW are close kin, so their agreement shows little. Gases are ideal, with their translation, rigid rotation, symmetry number and spin. Calculated vibrations are r²SCAN+rVV10's harmonic ones, of the whole molecule and of the surface's light atoms that it engages. A small imaginary one counts as real, and any under 50 cm⁻¹ is raised to that. Estimated vibrations come from a rule of ours, which turns a gas's rigid motions into soft vibrations and is fitted to calculated ones, so their prefactors are only typical ones. On 919 calculated states, most of them outside that fit, it misses the free energy's thermal part by 12% on average (about 13-fold in a rate at 280 °C), and by far more with bulky ligands, so it's shifted to match a like calculated state where there is one. Where H₂ meets a precursor's fragment, the estimate for a top or an added product is instead the median of the like calculated ones, which misses those by 7% on average. Every site is taken to cover 0.2 nm², to match the calculated one, to ignore its neighbours and to trap each molecule that strikes it while it's empty. Desorption follows from that by detailed balance. “At once” marks a constant over kT/h, about 10¹³ s⁻¹, where this theory fails and no spread is given. A reaction's rate is how fast an unreacted site is converted for good, if that were its only reaction. A product can fall back until its by-product leaves, or until a further step uses it up, which is assumed to take a second. Only the time that a site spends unreacted is counted, so a rate can exceed that step's. The rate includes the wait for a molecule, so it can't exceed the collisions, and methods that all reach that limit may still differ on the barrier. Tunnelling, other conformers and a weakly bound molecule's free gliding are left out, so the spread isn't the whole error. These are single steps on an ideal face, and not rates of growth.", "celsius": [250, 400, 550], "pressures_Pa": {"precursor": 10, "co-reactant": 100}}, "surfaces": {"H-terminated Si(110)": {"is": "Si(110), with one H on each top Si atom", "slab's_band_edges_from_the_vacuum_eV": {"r²SCAN+rVV10": {"highest_filled": -5.3, "lowest_empty": -3.23}, "HSE06-D3(BJ)": {"highest_filled": -5.52, "lowest_empty": -3.02}}}, "SiO₂": {"is": "amorphous SiO₂ with 4.1 OH per nm²", "note": "This is one patch of 1.5 nm² of one glass, whose sites differ from each other and from other patches'. It has strained small rings, and hollows about 5 Å deep.", "slab's_band_edges_from_the_vacuum_eV": {"r²SCAN+rVV10": {"highest_filled": -8.15, "lowest_empty": -1.93}, "HSE06-D3(BJ)": {"highest_filled": -9.09, "lowest_empty": -1.75}}}}, "precursor_on_the_clean_surfaces": {"H-terminated Si(110)": {"cell": "1.25 nm², 84 atoms before the gas, 2×2 k-points and 510 eV", "whole_molecule": {"held_by": "no bond or hydrogen bond, going by distances", "shortest_distances_Å": {"its Mo to the face's H": 2.92}, "its_most_stretched_bond": "Mo–Cl, by 4%", "binding_energy_eV": {"r²SCAN+rVV10": -0.49, "rev-vdW-DF2": -0.48, "optB88-vdW": -0.64, "HSE06-D3(BJ)": -0.62, "spread": "0.16 eV (33%)"}, "vibrations": "calculated", "desorption": {"log10_rate_constant_per_second": {"r²SCAN+rVV10": [13.0, "at once", "at once"], "rev-vdW-DF2": ["at once", "at once", "at once"], "optB88-vdW": [11.5, 12.6, "at once"], "HSE06-D3(BJ)": [11.7, 12.8, "at once"]}}}, "fastest_reaction_by_r²SCAN+rVV10_at_400_C": {"equation": "Si–H* + MoCl₅ → Si–MoCl₄* + HCl", "doubts": ["Some of these results are doubtful; see the notes after them."], "sort": "exchange of its Cl with the face's Si–H", "lengths_at_its_top_Å": {"Si–H, parting": 5.12, "H–Cl, forming": 1.29, "Mo–Si, forming": 3.15}, "barrier_eV": {"r²SCAN+rVV10": 1.03, "rev-vdW-DF2": 1.26, "optB88-vdW": 1.27, "HSE06-D3(BJ)": 0.62, "spread": "0.65 eV (63%)"}, "top_eV": {"r²SCAN+rVV10": 0.54, "rev-vdW-DF2": 0.79, "optB88-vdW": 0.63, "HSE06-D3(BJ)": 0.0, "spread": "0.79 eV (146%)"}, "reaction_energy_with_the_by_product_in_the_gas_eV": {"r²SCAN+rVV10": 0.73, "rev-vdW-DF2": 0.7, "optB88-vdW": 0.66, "HSE06-D3(BJ)": 0.32, "spread": "0.41 eV (56%)"}, "the_same_with_the_product_settled_to_a_lower_form_which_the_rates_do_not_use_eV": {"r²SCAN+rVV10": 0.44, "rev-vdW-DF2": 0.4, "optB88-vdW": 0.34, "HSE06-D3(BJ)": 0.04, "spread": "0.40 eV (91%)"}, "desorption_barrier_of_the_by_product_eV": {"r²SCAN+rVV10": 0.33, "rev-vdW-DF2": 0.3, "optB88-vdW": 0.36, "HSE06-D3(BJ)": 0.35, "spread": "0.06 eV (18%)"}, "vibrations": "calculated", "log10_prefactor_per_second_at_400_C": 15.0, "notes_on_the_results": {"doubts": ["The total spin changes on its way, and that crossing wasn't calculated."]}}, "log10_rate_of_the_fastest_reaction_per_site_per_second": {"r²SCAN+rVV10": [-4.3, -2.8, -1.8], "rev-vdW-DF2": [-5.0, -4.0, -3.1], "optB88-vdW": [-3.7, -3.0, -2.2], "HSE06-D3(BJ)": [-0.2, 0.5, 0.9], "spread": [4.8, 4.5, 4.0]}, "other_reactions": [{"equation": "MoCl₅ → MoCl₅*, with new covalent bonds", "r²SCAN+rVV10": {"top_eV": 0.06, "reaction_energy_eV": -0.02}, "notes_on_the_results": {"doubts": ["At 400 °C its product mostly falls back."]}}, {"equation": "Si–H* + MoCl₅ → Si–Cl* + MoHCl₄", "r²SCAN+rVV10": {"top_eV": 0.45, "reaction_energy_with_the_by_product_in_the_gas_eV": -0.16}}, {"equation": "MoCl₅ → MoCl₄* + Cl*, opening one of the face's Si–Si bonds", "doubts": ["Some of these results are doubtful; see the notes after them."], "r²SCAN+rVV10": {"top_eV": 0.8, "reaction_energy_eV": 0.08}, "notes_on_the_results": {"doubts": ["At 400 °C its product mostly falls back.", "The total spin changes on its way, and that crossing wasn't calculated.", "One of its bonds parts where no saddle was located, so its saddle is that of another stage."]}}]}, "SiO₂": {"cell": "1.45 nm², 101 atoms before the gas, 1×1 k-points and 540 eV", "whole_molecule": {"held_by": "1 bond between its Mo and the face's O and 1 hydrogen bond between its Cl and the face's H", "shortest_distances_Å": {"its Mo to the face's O": 2.28, "its Cl to the face's H": 2.11}, "bader_charge_of_the_bound_molecule_e": -0.04, "binding_energy_eV": {"r²SCAN+rVV10": -1.08, "rev-vdW-DF2": -0.9, "optB88-vdW": -1.18, "HSE06-D3(BJ)": -1.15, "spread": "0.28 eV (26%)"}, "vibrations": "calculated", "desorption": {"log10_prefactor_per_second_at_400_C": 17.6, "log10_rate_constant_per_second": {"r²SCAN+rVV10": [8.3, 10.4, 11.7], "rev-vdW-DF2": [10.0, 11.7, 12.8], "optB88-vdW": [7.4, 9.7, 11.1], "HSE06-D3(BJ)": [7.6, 9.9, 11.3], "spread": [2.6, 2.0, 1.7]}}}, "fastest_reaction_by_r²SCAN+rVV10_at_400_C": {"equation": "O–H* + MoCl₅ → O–MoCl₄* + HCl", "doubts": ["Some of these results are doubtful; see the notes after them."], "sort": "exchange of its Cl with the face's O–H", "lengths_at_its_top_Å": {"O–H, parting": 1.83, "H–Cl, forming": 1.31, "Mo–O, forming": 1.96}, "barrier_eV": {"r²SCAN+rVV10": 0.66, "rev-vdW-DF2": 0.6, "optB88-vdW": 0.56, "HSE06-D3(BJ)": 0.64, "spread": "0.10 eV (15%)"}, "reaction_energy_with_the_by_product_in_the_gas_eV": {"r²SCAN+rVV10": -0.2, "rev-vdW-DF2": -0.15, "optB88-vdW": -0.4, "HSE06-D3(BJ)": -0.35, "spread": "0.25 eV (125%)"}, "the_same_with_the_product_settled_to_a_lower_form_which_the_rates_do_not_use_eV": {"r²SCAN+rVV10": -0.67, "rev-vdW-DF2": -0.5, "optB88-vdW": -0.65, "HSE06-D3(BJ)": -0.72, "spread": "0.22 eV (33%)"}, "desorption_barrier_of_the_by_product_eV": {"r²SCAN+rVV10": 0.34, "rev-vdW-DF2": 0.31, "optB88-vdW": 0.4, "HSE06-D3(BJ)": 0.37, "spread": "0.09 eV (26%)"}, "vibrations": "calculated", "log10_prefactor_per_second_at_400_C": 13.3, "notes_on_the_results": {"doubts": ["Another proposed path, which might be lower, came to nothing in DFT."]}}, "log10_rate_of_the_fastest_reaction_per_site_per_second": {"r²SCAN+rVV10": [3.1, 2.3, 1.8], "rev-vdW-DF2": [2.2, 1.6, 1.2], "optB88-vdW": [4.1, 3.7, 3.1], "HSE06-D3(BJ)": [3.8, 3.0, 2.4], "spread": [1.9, 2.1, 1.9]}, "other_reactions": [{"equation": "MoCl₅ → MoCl₄* + Cl*", "no_result": "DFT followed it, but its top, its product or its rate was unsound, so its values are left out. As calculated it wasn't clearly faster than those that are given, though it might be."}]}}, "comparison": {"about": "These are calculated steps on ideal slabs, and no forecast of whether or where a film grows, even where the methods agree. A rule that we built on such steps called 22 of 50 published cases of selective deposition rightly (44%), where always saying “no selectivity” gets 25. What follows comes from the same states as the rates above. The precursor's uptake is how often an empty site gains it for at least a second. Where the bound molecule stays that long, every collision is assumed to count, less any that a calculated saddle before that state turns back. Otherwise it's the collisions times the chance of its likeliest reaction that leaves its central atom there. It has a range where a product can fall back or carry that atom off, or where the whole molecule, if it ignored its neighbours, would fill most sites but leaves within a second, as the further step that uses that state up takes a second or no time. Where r²SCAN+rVV10 has a by-product leave within that second, its calculated exit is the further step, and gives no range.", "log10_of_the_precursor's_uptake_on_H-terminated Si(110)_over_that_on_SiO₂": {"r²SCAN+rVV10": ["-7.5 to -5.4", -5.1, -3.7], "rev-vdW-DF2": ["-8.5 to -5.9", "-5.9 to -4.5", -4.3], "optB88-vdW": ["-9.0 to -6.1", "-6.9 to -5.3", -5.3], "HSE06-D3(BJ)": [-4.0, -2.5, -1.5], "spread": [5.0, 4.4, 3.8]}, "at_400_C": "By r²SCAN+rVV10, on H-terminated Si(110) the precursor is taken up by reacting (Si–H* + MoCl₅ → Si–MoCl₄* + HCl), at about 10^-3 s⁻¹. On H-terminated Si(110) every H is taken to stay, but some may leave as H₂ at this temperature, and the uptake at the freed atoms, which is left out, could be far faster and so overturn any lead of the other face's. On SiO₂ the precursor is taken up by reacting (O–H* + MoCl₅ → O–MoCl₄* + HCl), at about 10^2 s⁻¹. On SiO₂ that reaction may have an easier way than the one that is given, so the rate may be too low. Its calculated uptake is at least tenfold faster on SiO₂ by all 4 methods. It's over 1 s⁻¹ on both by HSE06-D3(BJ)."}, "run_times": {"about": "Measured hours of all the calculations that this pair draws on, most of which other records share. A card is a GPU.", "programs": ["dft", "dft", "PET-MAD-S 1.6.0", "simple-dftd3 1.7"], "r²SCAN+rVV10": {"core_hours": 741.83}, "rev-vdW-DF2": {"core_hours": 27.45}, "optB88-vdW": {"core_hours": 26.64}, "HSE06-D3(BJ)": {"core_hours": 88.77, "card_hours": 0.06}, "ωB97M-V": {"core_hours": 2.57}, "searches, and other runs": {"core_hours": 75.87, "card_hours": 0.12}}}